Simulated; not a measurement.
{"formula": "Cu2HfTe2S", "space_group": "C2/m", "property": "point defect", "of": {"defect": "interstitial H"}, "method": {"name": "r²SCAN supercell at one k-point, searched from several starting structures in PBEsol, corrected for its size, and set against HSE06's band edges", "program": "VASP 6.6.1, with our DFT code for the band edges and the permittivity, and pydefect 0.10.1 for the correction", "known_error": "Hydrogen's levels were 0.07 eV from measured ones on average in eight semiconductors; formation energies were 0.5 eV off for Schottky and Frenkel pairs, nearly all in halides, and a like calculation of neutral oxygen vacancies was 0.8 eV off; those tests had no host whose gap r²SCAN closes."}, "notes": ["H₂ is taken as no richer than at 1000 K and 1 bar, and all else is at 0 K. Steam and hydrogen's other gaseous compounds are counted only as solids at 0 K, so in a crystal that hydrogen reduces easily the true formation energy is higher.", "The remaining notes are on the crystal's structure and ground state.", "r²SCAN puts Cu's and Ag's filled d levels too high, so such a compound's gap is typically 0.6 to 1.1 eV too narrow, and can close."], "caution": "Some of these results are doubtful; see the notes after them.", "structure": {"cell": {"a": 20.422, "b": 3.977, "c": 7.238, "beta": 103.85}, "sites": [["Cu", "4i", 0.0536, 0, 0.1445], ["Cu", "4i", 0.2872, 0, 0.5806], ["Hf", "4i", 0.3565, 0, 0.9692], ["Te", "4i", 0.0689, 0, 0.7899], ["Te", "4i", 0.2511, 0, 0.2164], ["S", "4i", 0.403, 0, 0.6972]], "relaxed_in": "r²SCAN", "starting_structure": "a calculated one from the Open Quantum Materials Database"}, "values": {"host_band_gap_eV": 0.4, "stable_charges": [1, 0], "transition_levels": [{"charges": "+1/0", "above_valence_band_eV": 0.18, "below_conduction_band_eV": 0.23}], "formation_energy_with_fermi_level_at_valence_band_top_eV": {"+1": 1.8, "0": 1.97, "-1": 2.46}, "formation_energy_with_fermi_level_in_mid_gap_eV": 1.97, "growth_for_these_energies": {"favours_the_defect": "most", "chemical_potentials_from_elements_at_0_K_eV": {"H": -0.71}, "in_equilibrium_with": ["H₂ gas at 1000 K and 1 bar"]}, "unpaired_electrons": {"+1": 0, "0": 1}, "capture_of_a_carrier": {"charge_before": 1, "captures": "electron", "zero_phonon_line_eV": 0.23, "relaxation_energy_eV": 0.32, "mean_phonon_energy_meV": null, "huang_rhys_factor": null, "classical_barrier_to_nonradiative_capture_eV": null, "emission_peak_if_radiative_eV": null, "emission_width_at_300_K_eV": null}}, "ground_state": {"method": "r²SCAN", "program": "our DFT code", "energy_above_hull_meV_per_atom": 53, "magnetic_order": "none"}, "notes_on_the_results": {"notes": ["Charges from +1 to −1 were calculated, in a supercell of 48 atoms whose images lie 10.8 Å apart. There, at one mean-value k-point, away from Γ, VASP relaxed twelve defect structures with PBEsol, and then, with r²SCAN, the best at each charge that the defect held. A relaxation stops, often at its first step in the second functional, once it is predicted to gain under 4 meV more in the first or 8 meV in the second, and that gain is counted. One that runs out of steps may have up to 50 meV left. The size correction (after Kumagai and Oba) uses a static permittivity of 10 to 26 by axis, from our DFT code's perturbation theory with r²SCAN. That functional gives this crystal a direct gap of only 0.38 eV, so the permittivity is a rough one, from a coarse k-mesh that avoids the points of high symmetry.", "Aligned by the mean electrostatic potential, HSE06's valence-band top lies 0.30 eV below r²SCAN's, and its conduction-band bottom 0.04 eV above r²SCAN's, whose gap is 0.06 eV with the supercell's settings. Spin–orbit coupling is left out, and may narrow that gap by up to a few tenths of an eV. Unless it is said below, a deep level stays put while those edges move, so its depth changes by that edge's shift.", "No negative state was found to be stable in the gap (though the crossing (0/−1) lies only 0.09 eV inside the conduction band).", "At a charge of +1, it has 2 Te at 1.96 to 2.09 Å and 1 Hf at 2.05 Å. At a charge of 0, with one unpaired electron and 59% of the atoms' spin on three Cu, one H and one Te, it has 3 Cu at 1.66 to 1.87 Å.", "At a charge of +1 the defect can capture an electron from the conduction-band bottom, which frees 0.23 eV. The atoms then rearrange, by 7.0 amu^½ Å in mass-weighted distance, and give 0.32 eV to phonons, which is more than that, so it gives off no light. Of that relaxation, 0.03 eV is the correction for the cell's size, mostly for the ions' polarisation beyond it. The motion and its forces are only those within the cell. An atom moves by 1.5 Å or more, so that distance is too long if a like site lies nearer. By the forces that set off that motion, the phonons' mean energy is 48 meV, and so the Huang–Rhys factor is 6.7. The two states' parabolas cross 0.01 eV up, which is the classical barrier to capture without light. Any error in HSE06's gap passes into these energies. One pair of parabolas doesn't describe so long a move, so the phonons' energy, the Huang–Rhys factor and the barrier can't be trusted. In our tests in GaN, this method's emission peaks were 0.15 to 0.9 eV too low.", "The level (+1/0) lies inside r²SCAN's own valence band, and would leave the gap if it moved with that edge to HSE06's. Only its likeliest places were calculated, so a lower one may have been missed. Only the nearest neighbours are listed, so longer bonds may be left out."]}, "run_times": {"this_property": ["Our DFT code, r²SCAN single point, 2 runs (12 atoms): 11 s (36 k-points) and 32 s (150 k-points) on 4 vCPUs (Intel Xeon).", "Our DFT code, r²SCAN single point with band energies, 2 runs (12 atoms, 96 k-points): 9 s (bands at 31 k-points) and 17 s (bands at 138 k-points) on 16 vCPUs (Intel Xeon).", "Our DFT code, r²SCAN single point with band energies, 4 runs (12 atoms): from 24 s (96 k-points, bands at 13 k-points) to 30 s (96 k-points, bands at 26 k-points) on 4 vCPUs (Intel Xeon), summing to 1.8 min.", "Our DFT code, HSE06 single point with band energies, 3 runs (12 atoms, 80 k-points): from 5.5 min (bands at 2 k-points) to 8.9 min (bands at 10 k-points) on 16 vCPUs (Intel Xeon), summing to 21 min.", "Our DFT code, HSE06 single point (12 atoms, 80 k-points): 3.6 min on 16 vCPUs (Intel Xeon).", "Our DFT code, r²SCAN DFPT permittivity and Born charges with their ground state (12 atoms, 36 k-points): 6.4 min on 16 vCPUs (Intel Xeon).", "Our DFT code, r²SCAN DFPT Γ-point phonons with their ground state (12 atoms, 36 k-points): 25 min on 16 vCPUs (Intel Xeon).", "pydefect, finite-size charge corrections, 13 runs: 2 to 4 s each on 4 vCPUs (AMD EPYC), summing to 38 s.", "Its runs, timed or not, include those on the perfect crystal, and any on an element, but not those behind its hull of competing phases."]}}